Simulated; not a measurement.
{"formula": "Ag2PSe3", "space_group": "P2_12_12_1", "property": "point defect", "of": {"defect": "Cl on Se's site", "site": ["Se", "4a", 0.2364, 0.1962, 0.7867]}, "method": {"name": "HSE06 supercell at one k-point, with the atoms held where r²SCAN left them after a search in PBEsol, and corrected for its size", "program": "VASP 6.6.1, with our DFT code for the band gap and the permittivities, and pydefect 0.10.1 for the correction", "known_error": "Twenty donors' levels were 0.13 eV from measured ones on average, but the eight deeper than 0.1 eV were 0.3 off and the worst 1.2."}, "notes": ["Charges from +1 to −1 were calculated, in a supercell of 96 atoms whose images lie 13.2 Å apart. There, at one mean-value k-point, away from Γ, VASP relaxed 13 defect structures with PBEsol, and then, with r²SCAN, the best at each charge that the defect held. A relaxation stops, often at its first step in the second functional, once it is predicted to gain under 4 meV more in the first or 8 meV in the second, and that gain is counted. One that runs out of steps may have up to 50 meV left. The size correction (after Kumagai and Oba) uses a static permittivity taken as 11.4 to 14.2 by axis. In our DFT code's perturbation theory with r²SCAN a polar vibration is too near zero in frequency to fix the permittivity, and that vibration is taken as real and very soft. Of three sites it is on the one that is lowest at a charge of +1, by 0.03 and 0.10 eV in PBEsol. Its other charges were started only there, and on another site its levels may differ. Of the six sites that Se has, only three were calculated.", "Only the nearest neighbours are listed, so longer bonds may be left out.", "The remaining notes are on the crystal's structure and ground state.", "r²SCAN puts Cu's and Ag's filled d levels too high, so such a compound's gap is typically 0.6 to 1.1 eV too narrow, and can close."], "caution": "Some of these results are doubtful; see the notes after them.", "structure": {"cell": {"a": 6.583, "b": 11.653, "c": 14.475}, "sites": [["Ag", "4a", 0.0325, 0.1966, 0.1094], ["Ag", "4a", 0.081, 0.3834, 0.6256], ["Ag", "4a", 0.0884, 0.6391, 0.6122], ["Ag", "4a", 0.2279, 0.2883, 0.3715], ["P", "4a", 0.07, 0.0049, 0.4558], ["P", "4a", 0.1112, 0.9707, 0.2991], ["Se", "4a", 0.0831, 0.6753, 0.0367], ["Se", "4a", 0.1103, 0.363, 0.9859], ["Se", "4a", 0.1288, 0.9868, 0.0187], ["Se", "4a", 0.1937, 0.4725, 0.2616], ["Se", "4a", 0.2051, 0.8831, 0.745], ["Se", "4a", 0.2364, 0.1962, 0.7867]], "relaxed_in": "r²SCAN", "starting_structure": "a measured one from the Crystallography Open Database"}, "values": {"host_band_gap_eV": 1.87, "stable_charges": null, "transition_levels": [{"charges": "+1/-1", "above_valence_band_eV": null, "below_conduction_band_eV": null}]}, "ground_state": {"method": "r²SCAN", "program": "our DFT code", "energy_above_hull_meV_per_atom": 0, "magnetic_order": "none"}, "notes_on_the_results": {"notes": ["VASP then ran HSE06 on two of the defect's structures and on the perfect cell, with the atoms held. Those are the states that were stable in r²SCAN or might become so, and the hybrid hasn't tested any other charge. The valence-band top is the perfect cell's highest level, moved by r²SCAN's step from its k-point to the true top, and the gap of 1.9 eV is HSE06's by our DFT code.", "As the Fermi level rises through the gap, the defect's charge seems to go from +1 to −1. (+1/−1) isn't settled: at a charge of 0, the search for a trapped hole found only one that has at most a quarter of its orbital on any one atom, and whose depth this method can't give. Such a carrier can still be a small polaron that one atom shares with its neighbours. By r²SCAN or r²SCAN+rVV10, with the self-interaction taken out, most that we examined had over two thirds of their orbital on seven atoms. Whatever that state's energy, the charges +1 and −1 cross 0.77 eV above the valence-band top and 1.10 eV below the conduction-band bottom, so the acceptor level is at least that deep. The charge of +1 may not be stable at all, since the state at a charge of 0 may lie lower.", "Counting from the valence-band top, the study from r²SCAN's energies, in the same gap, has (+1/−1) unsettled at 0.72 eV.", "At a charge of +1, it has 1 P at 2.07 Å, where Se had 1 P at 2.20 Å and 1 Ag at 2.68 Å (of which 1 Ag is now 3.09 Å away), and lies 0.3 Å off the site. At a charge of −1, it has 3 Ag at 2.58 to 2.98 Å, 1 Se at 3.04 Å and 1 P at 3.05 Å, where Se had 1 P at 2.20 Å and 2 Ag at 2.68 to 2.76 Å, and lies 0.8 Å off the site."]}, "run_times": {"this_property": ["Our DFT code, r²SCAN single point (48 atoms, 8 k-points): 75 s on 4 vCPUs (AMD EPYC).", "Our DFT code, HSE06 single point with band energies (48 atoms, 4 k-points, bands at 3 k-points): 8.9 min on 32 vCPUs (Intel Xeon).", "Our DFT code, r²SCAN single point with band energies (48 atoms, 30 k-points, bands at 4 k-points): 68 s on 16 vCPUs (AMD EPYC).", "Our DFT code, r²SCAN DFPT Γ-point phonons, permittivity and Born charges with their ground state (48 atoms, 24 k-points, further k-points of its own for the field's response): 25 min on 16 vCPUs (AMD EPYC).", "pydefect, finite-size charge corrections, 19 runs: 2 to 4 s each on 4 vCPUs, summing to 48 s.", "Its runs, timed or not, include those on the perfect crystal, and the semilocal search for the defect's structures."]}}